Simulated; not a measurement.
{"formula": "Rb3K5Br8", "space_group": "R-3m", "property": "band gap", "method": {"name": "HSE06, without phonons or spin–orbit coupling, but for the values that name the coupling", "program": "dft"}, "notes": ["The change that spin–orbit coupling makes to the gap is from HSE06 made self-consistent with it."], "values": {"band_gap_eV": 5.6, "gap_type": "direct", "valence_top_at": "Γ", "conduction_bottom_at": "Γ", "least_direct_gap_eV": 5.6, "band_gap_with_spin_orbit_eV": 5.43, "least_direct_gap_with_spin_orbit_eV": 5.43}, "structure": {"cell": {"a": 9.409, "c": 23.094}, "sites": [["Rb", "9d", 0.5, 0, 0.5], ["K", "3a", 0, 0, 0], ["K", "3b", 0, 0, 0.5], ["K", "9e", 0.5, 0, 0], ["Br", "6c", 0, 0, 0.2544], ["Br", "18h", 0.1638, 0.8362, 0.5862]], "relaxed_in": "r²SCAN+rVV10", "starting_structure": "a calculated one from the Alexandria database"}, "ground_state": {"method": "r²SCAN+rVV10", "program": "dft", "energy_above_hull_meV_per_atom": 4, "band_gap_eV": 4.95, "magnetic_order": "none"}, "notes_on_the_results": {"on_the_method": {"known_error": "In our tests on ten ionic halides to which it gave 4 to 6 eV, HSE06 was 1.1 to 2.6 eV narrower than the measured band gap."}}, "run_times": {"this_property": ["HSE06 single point (16 atoms, 2×2×2 k-mesh): 13 s on 16 vCPUs (Intel Xeon).", "r²SCAN+SOC single point with band energies (16 atoms, 16 k-points, with a search for the band edges over many further k-points): 22 s on 16 vCPUs (Intel Xeon).", "HSE06 single point with band energies (16 atoms, 9 k-points, bands at 3 k-points): 19 s on 16 vCPUs (Intel Xeon).", "HSE06+SOC single point (16 atoms, 9 k-points): 97 s on 16 vCPUs (Intel Xeon).", "r²SCAN single point, 2 runs (16 atoms): 19 s (16 k-points) and 21 s (4×4×4 k-mesh) on 4 vCPUs (Intel Xeon).", "r²SCAN single point with band energies (16 atoms, 16 k-points, bands at 30 k-points): 8 s on 16 vCPUs (AMD EPYC).", "r²SCAN single point with band energies (16 atoms, 16 k-points, bands at 3 k-points): 11 s on 4 vCPUs (Intel Xeon).", "Together these used 46 vCPU-minutes."]}}